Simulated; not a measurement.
{"formula": "Rb3SeI", "space_group": "Pnma", "property": "Bader charges", "method": {"name": "r²SCAN+rVV10, with Bader's analysis of the density", "program": "our DFT code", "known_error": "In our tests on over 100 crystals, our DFT code's and VASP's mean charges of an element differed by 0.01 e in the median, and by about 0.3 e at most, in perchlorates, where our DFT code's match a calculation with all the electrons."}, "notes": ["A Bader charge is not an oxidation state: in a salt it's usually smaller, and in an alloy it also counts how the atoms share the space.", "Our own script averages the atoms' charges, and gives any maximum of the density on a bond between two like atoms of a non-metal or metalloid to those atoms.", "The values leave out spin–orbit coupling.", "The remaining notes are on the crystal's structure and ground state.", "The gap in r²SCAN+rVV10 is typically 20 to 30% too narrow, by our tests."], "structure": {"cell": {"a": 8.876, "b": 5.222, "c": 19.028}, "sites": [["Rb", "4c", 0.015, 0.25, 0.092], ["Rb", "4c", 0.144, 0.25, 0.7084], ["Rb", "4c", 0.3697, 0.25, 0.9549], ["Se", "4c", 0.2658, 0.25, 0.5476], ["I", "4c", 0.1483, 0.25, 0.3006]], "relaxed_in": "r²SCAN+rVV10", "starting_structure": "a calculated one from the Alexandria database"}, "values": {"mean_charges_e": {"Rb": 0.78, "Se": -1.51, "I": -0.83}, "mean_basin_volumes_Å3": {"Rb": 31.8, "Se": 54.6, "I": 63.2}}, "ground_state": {"method": "r²SCAN+rVV10", "program": "our DFT code", "energy_above_hull_meV_per_atom": 30, "magnetic_order": "none"}, "notes_on_the_results": {"notes": ["The basins leave out 3% of the cell, where the density is under 0.001 electrons per bohr³."]}, "run_times": {"this_property": ["Our DFT code, r²SCAN+rVV10 single point with Bader charges (20 atoms, 48 k-points): 28 s on 16 vCPUs (Intel Xeon)."]}}